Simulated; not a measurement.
{"formula": "MgAs2", "space_group": "I4_122", "property": "point defect", "of": {"defect": "O on As's site"}, "method": {"name": "HSE06 supercell at one k-point, with the atoms held where r²SCAN left them after a search in PBEsol, and corrected for its size", "program": "VASP 6.6.1, with our DFT code for the band gap and the permittivities, and pydefect 0.10.1 for the correction"}, "notes": ["Charges from +1 to −1 were calculated, in a supercell of 48 atoms whose images lie 11.2 Å apart. There, at one mean-value k-point, away from Γ, VASP relaxed twelve defect structures with PBEsol, and then, with r²SCAN, the best at each charge that the defect held. A relaxation stops, often at its first step in the second functional, once it is predicted to gain under 4 meV more in the first or 8 meV in the second, and that gain is counted. One that runs out of steps may have up to 50 meV left. The size correction (after Kumagai and Oba) uses a static permittivity of 12.4 to 14.0 by axis.", "Only the nearest neighbours are listed, so longer bonds may be left out.", "The remaining notes are on the crystal's structure and ground state.", "The gap in r²SCAN is typically 20 to 30% too narrow, by our tests."], "caution": "Some of these results are doubtful; see the notes after them.", "structure": {"cell": {"a": 7.945, "c": 4.602}, "sites": [["Mg", "4a", 0, 0, 0], ["As", "8f", 0.4432, 0.25, 0.125]], "relaxed_in": "r²SCAN", "starting_structure": "a calculated one from the Alexandria database"}, "values": {"host_band_gap_eV": 1.49, "stable_charges": [1, 0, -1], "transition_levels": [{"charges": "+1/0", "above_valence_band_eV": 0.58, "below_conduction_band_eV": 0.91}, {"charges": "0/-1", "above_valence_band_eV": 0.7, "below_conduction_band_eV": 0.78}]}, "ground_state": {"method": "r²SCAN", "program": "our DFT code", "energy_above_hull_meV_per_atom": 46, "magnetic_order": "none"}, "notes_on_the_results": {"notes": ["VASP then ran HSE06 on three of the defect's structures and on the perfect cell, with the atoms held. Those are the states that were stable in r²SCAN or might become so, and the hybrid hasn't tested any other charge. The valence-band top is the perfect cell's highest level, moved by r²SCAN's step from its k-point to the true top, and the gap of 1.5 eV is HSE06's by our DFT code.", "As the Fermi level rises through the gap, the defect's charge goes from +1 to 0, then −1. (+1/0) lies 0.58 eV above the valence-band top and 0.91 eV below the conduction-band bottom. (0/−1) lies 0.70 eV above the valence-band top and 0.78 eV below the conduction-band bottom.", "Counting from the valence-band top, the study from r²SCAN's energies, in the same gap, has (+1/0) at 0.44 eV; (0/−1) at 0.72 eV.", "At a charge of +1, it has 2 As at 2.00 Å and 2 Mg at 2.34 to 2.40 Å, where As had 2 As at 2.46 Å and 2 Mg at 2.67 Å, and lies 0.4 Å off the site. At a charge of 0, with one unpaired electron and 52% of the atoms' spin on one As, it has 1 As at 1.90 Å and 2 Mg at 2.00 to 2.03 Å, where As had 2 As at 2.46 Å and 2 Mg at 2.67 Å (of which 1 As is now 3.24 Å away), and lies 0.5 Å off the site, and one Mg atom has moved 1.1 Å towards the defect's site. At a charge of −1, it has 1 As at 1.90 Å and 2 Mg at 1.98 to 2.01 Å, where As had 2 As at 2.46 Å and 2 Mg at 2.67 Å (of which 1 As is now 3.43 Å away), and lies 0.7 Å off the site, and one Mg atom has moved 1.4 Å towards the defect's site.", "The charge 0 is stable by only 0.06 eV, which is within this method's error, so it may not be stable at all.", "The remaining notes are on the crystal's structure and ground state.", "Only estimates put some other structures of this formula higher, so one may still be lower. They rest on stored DFT results in our DFT code's r²SCAN+rVV10, shifted by a fit to the scale of our DFT code's r²SCAN. Only the shift depends on structures that a learned potential relaxed."], "on_the_method": {"known_error": "Twenty donors' levels were 0.13 eV from measured ones on average, but the eight deeper than 0.1 eV were 0.3 off and the worst 1.2."}}, "run_times": {"this_property": ["Our DFT code, r²SCAN single point (6 atoms, 81 k-points): 4 s on 4 vCPUs (AMD EPYC 9R45).", "Our DFT code, HSE06 single point with band energies (6 atoms, 6×6×6 k-mesh, bands at 2 k-points): 69 s on 16 vCPUs (Intel Xeon).", "Our DFT code, r²SCAN single point with band energies (6 atoms, 192 k-points, bands at 4 k-points): 9 s on 4 vCPUs (Intel Xeon 6975P-C).", "Our DFT code, r²SCAN DFPT Γ-point phonons, permittivity and Born charges with their ground state (6 atoms, 160 k-points, 640-point k-mesh for the density and further k-points of its own for the field's response): 35 s on 16 vCPUs (AMD EPYC).", "pydefect, finite-size charge corrections, 13 runs: 1 to 3 s each on 4 vCPUs (AMD EPYC), summing to 25 s.", "Its runs, timed or not, include those on the perfect crystal, and the semilocal search for the defect's structures."]}}